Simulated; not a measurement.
{"formula": "CsRbSb2O4", "space_group": "C2", "property": "effective masses", "method": {"name": "r²SCAN without spin–orbit coupling or phonons, as the bare bands' conductivity masses, averaged over each edge's carriers at 300 K", "program": "The DFT code and BoltzTraP2 26.3.1", "known_error": "We have no test on bands as narrow as its holes', whose masses depend strongly on the functional, and whose real carriers often hop as small polarons, while in our tests the electrons' masses of 12 semiconductors were 8% off HSE06's."}, "notes": ["A carrier's mass is the harmonic mean over directions.", "The distance to the next band is the least at one k-point, among the states within 0.1 eV of the edge.", "Coordinates of k are in the reciprocal axes of the conventional cell.", "The remaining notes are on the crystal's structure and ground state.", "The gap in r²SCAN is typically 20 to 30% too narrow, by our tests."], "structure": {"cell": {"a": 8.04, "b": 9.664, "c": 5.583, "beta": 122.6}, "sites": [["Cs", "2a", 0, 0, 0], ["Rb", "2b", 0, 0.7106, 0.5], ["Sb", "2a", 0, 0.4322, 0], ["Sb", "2b", 0, 0.2662, 0.5], ["O", "4c", 0.1735, 0.3921, 0.4539], ["O", "4c", 0.1743, 0.3054, 0.9571]], "relaxed_in": "r²SCAN", "starting_structure": "a calculated one from the Open Quantum Materials Database"}, "values": {"electron_mass_mₑ": 1.2, "electron_masses_by_direction_mₑ": {"along b": 0.82, "at 6° from c": 1.1, "at 6° from the normal to the bc plane": 2.3}, "electron_density_of_states_mass_mₑ": 1.8, "effective_density_of_conduction_states_at_300_K_per_cm3": 6.1e+19, "conduction_bottom_at": "near k = (0.19, 1, 0.05)", "distance_to_the_next_conduction_band_eV": 1.06, "hole_mass_mₑ": 3.4, "hole_masses_by_direction_mₑ": {"along c": 1.3, "along b": 16, "normal to the bc plane": 18}, "hole_density_of_states_mass_mₑ": 8.8, "effective_density_of_valence_states_at_300_K_per_cm3": 6.6e+20, "valence_top_at": "near k = (0, 0.56, 0)", "distance_to_the_next_valence_band_eV": 0.96}, "ground_state": {"method": "r²SCAN", "program": "dft", "energy_above_hull_meV_per_atom": 7, "magnetic_order": "none"}, "run_times": {"this_property": ["r²SCAN single point with band energies, 2 runs (8 atoms, 48 k-points): 6 s (bands at 2 k-points) and 14 s (bands at 89 k-points) on 4 vCPUs (Intel Xeon).", "r²SCAN single point with band energies, 4 runs (8 atoms, 48 k-points): from 11 s (bands at 262 k-points) to 21 s (bands at 320 k-points) on 16 vCPUs (Intel Xeon), summing to 62 s.", "BoltzTraP2, band interpolation and Boltzmann transport (8 atoms, 2 bands, 602 irreducible k-points): 6 s on 4 vCPUs (Intel Xeon).", "Together these used 18 vCPU-minutes."]}}